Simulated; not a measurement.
{"formula": "Ni3O4", "space_group": "Fd-3m", "property": "relaxed structure and formation energy", "method": {"name": "r²SCAN+U (U = 2.4 eV on Ni)", "program": "dft", "known_error": "On oxides and halides with a U in our tests, it missed measured formation enthalpies by 0.03 eV per atom and volumes by 1% on average. Its competing phases and elements may have used any of our builds. Put on one zero, their energies agreed within 0.13 meV per atom in nine of ten, but about one magnetic run in fifty ended in another state."}, "notes": ["A learned potential took the relaxation's first steps, and DFT finished it. No distortion of lower symmetry was looked for, except any that an order of spins or orbitals brings, so the crystal may be unstable against one.", "The hull is built from a list of measured and predicted phases of these elements, in the same method. Most of those were relaxed by a learned potential and then loosely by DFT, which in a few left the potential's cell as it was.", "The energies of the metals with a U, and of O₂, F₂ and Cl₂, each have a shift that is fitted to measured formation enthalpies.", "The states at the Fermi level are averaged over about 0.1 eV.", "A label such as Ni1 counts that element's sites, in the structure's order.", "The formation energy is relative to Ni's fitted energy and O₂'s fitted energy.", "r²SCAN+U can choose the wrong magnetic order, or give one to a crystal that really has none."], "caution": "Some of these results are doubtful; see the notes after them.", "structure": {"origin_choice": 2, "cell": {"a": 8.172}, "sites": [["Ni", "8a", 0.125, 0.125, 0.125], ["Ni", "16d", 0.5, 0.5, 0.5], ["O", "32e", 0.2571, 0.2571, 0.2571]], "relaxed_in": "r²SCAN+U (U = 2.4 eV on Ni)", "before_relaxation": {"source": "a guess, made by putting other elements into another crystal's structure, and relaxing or resizing it with learned potentials", "space_group": "I4_1/amd", "origin_choice": 2, "cell": {"a": 5.628, "c": 8.433}, "sites": [["Ni", "4a", 0, 0.75, 0.125], ["Ni", "8d", 0, 0, 0.5], ["O", "16h", 0, 0.0104, 0.2645]]}}, "values": {"formation_energy_eV_per_atom": -1.02, "energy_above_hull_meV_per_atom": 51, "band_gap_eV": 0.0, "states_at_fermi_level_per_eV_per_atom": 0.39, "unenhanced_sommerfeld_coefficient_mJ_per_K2_per_mol_of_atoms": 0.92, "density_g_per_cm3": 5.84, "volume_Å3_per_atom": 9.75, "magnetic_order": "ferrimagnetic", "kind_of_order_is_decided_in_this_method": true, "net_moment_μB_per_formula_unit": 0.0, "dimensions_of_bonding": 3, "is_polar": false, "nearest_neighbours_Å": {"Ni–O": 1.87}, "neighbours": {"Ni1": "4 O at 1.87 Å [NiO₄ tetrahedron]", "Ni2": "6 O at 1.99 Å [NiO₆ octahedron, angles 87 to 93°]", "O": "4 Ni (1 at 1.87 and 3 at 1.99 Å)"}, "shortest_distances_of_other_pairs_Å": {"Ni–Ni": 2.89}, "lowest_mixture_of_other_formulas": [{"formula": "Ni7O8", "space_group": "Fm-3m", "share_of_atoms": 0.918, "formation_energy_eV_per_atom": -1.166, "structure_is_from": "our own calculations"}, {"formula": "O2", "share_of_atoms": 0.082}], "energy_above_that_mixture_meV_per_atom": 51}, "notes_on_the_results": {"notes": ["The crystal's relaxation began in space group I4_1/amd with 14 atoms in the primitive cell, and ended within 0.03 Å of the higher symmetry of space group Fd-3m.", "Through its 4 O, Ni1 shares corners with 12 Ni (Ni–O–Ni 123°). Through its 6 O, Ni2 shares edges with 6 Ni, and corners with 6 Ni (Ni–O–Ni 123°).", "No other structure of this formula was found to lie lower.", "The relaxed crystal is itself among the listed phases, one built by analogy with a form of Co₃O₄.", "The Ni ions lie on a symmetry axis and, by a rough count from the net moment, may have their d level partly filled, and no run started from a Jahn–Teller distortion that alternates from ion to ion. So r²SCAN+U could have missed a gap that needs such a distortion, or an order of the orbitals or charges.", "Occupations of the d shells' natural orbitals, out of 1 for each spin, with U = 2.4 eV on Ni: Ni1, majority 1.00 × 2, 0.99 × 3 and minority 0.98 × 2, 0.38 × 3; Ni2, majority 0.99 × 3, 0.91 × 2 and minority 1.00 × 3, 0.21 × 2.", "The electrons with a U may settle in several states, and this is the lowest that a search found in this cell.", "The crystal comes out as a metal with its U, which suits insulators: a U favours moments, and an order of charges or orbitals that would open a gap can be missed."]}, "run_times": {"relaxation_and_ground_state": ["The learned potential PET-OMat, first guess at the structure, which DFT may not use (14 atoms): 7 s on 4 vCPUs (Intel Xeon).", "r²SCAN+U single point, 3 runs (14 atoms, spin-polarised): from 18 s (75 k-points) to 41 s (4×4×4 k-mesh) on 4 vCPUs (AMD EPYC), summing to 99 s.", "r²SCAN+U search for the lowest filling of the orbitals, 6 runs (14 atoms, 16 k-points, spin-polarised, light settings): 22 s to 5.6 min each on 4 vCPUs (AMD EPYC), summing to 17 min.", "r²SCAN+U single point, 27 runs (14 atoms): from 5 s (4×4×4 k-mesh, spin-polarised, light settings) to 3.2 min (9×9×9 k-mesh, spin-polarised) on 4 vCPUs (AMD EPYC), summing to 19 min.", "r²SCAN+U single point, 16 runs (spin-polarised): from 18 s (14 atoms, 6×6×6 k-mesh, light settings) to 40 s (28 atoms, 108 k-points, light settings) on 16 vCPUs, summing to 6.9 min.", "r²SCAN+U relaxation, 13 runs (14 atoms, spin-polarised): from 29 s (128 k-points, 4 steps) to 5.4 min (7×7×7 k-mesh, 15 steps) on 16 vCPUs, summing to 24 min.", "r²SCAN+U single point, 2 runs (14 atoms, 4×4×4 k-mesh, spin-polarised): 40 to 41 s each on 4 vCPUs (Intel Xeon).", "r²SCAN+U single point with band energies, 2 runs (14 atoms, 9×9×9 k-mesh, spin-polarised): 11 s (bands at 72 k-points) and 11 s (bands at 10 k-points) on 16 vCPUs (AMD EPYC).", "r²SCAN+U single point with band energies (14 atoms, 9×9×9 k-mesh, bands at 6 k-points, spin-polarised): 17 s on 4 vCPUs (AMD EPYC).", "Together these used 11 vCPU-hours."]}}